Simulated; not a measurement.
{"formula": "CsSmZnTe3", "space_group": "Cmcm", "property": "electric field gradients and quadrupole couplings", "method": {"name": "r²SCAN+rVV10", "program": "our DFT code", "known_error": "In our tests on 74 crystals, 83 quadrupole couplings of various elements lay typically 10% from the measured ones, and within 25% four times in five, though small ones can be far off."}, "notes": ["The gradients are for atoms at rest. Vzz is the tensor's principal value of largest size. A coupling is the size of eQVzz/h, for the isotope's tabulated quadrupole moment Q (Stone, IAEA, INDC(NDS)-0833, 2021). A site's number counts its element's sites in the structure's order.", "Spin–orbit coupling is left out, which can move the gradients at and beside Te. In our tests it moved some heavy elements' by next to nothing, and Bi's in Bi₂Se₃ by over half.", "Any hyperfine field from the 4f moments of Sm is left out.", "The remaining notes are on the crystal's structure and ground state.", "Sm is calculated as trivalent, with its 4f electrons held in the core, so their moment and levels are left out. Its PAW file is pslibrary's, regenerated with an added f projector that was set by agreement with VASP.", "Sm's empty 4f level may really lie below the conduction band, and narrow the gap.", "The gap in r²SCAN+rVV10 is typically 20 to 30% too narrow, by our tests.", "With spin–orbit coupling a gap in r²SCAN+rVV10 is usually too narrow, so it needn't be nearer the real one than the gap without.", "The ground state's values with spin–orbit coupling are our DFT code's without it, plus the changes that VASP finds in r²SCAN, since our DFT code can't add it with our PAW files that hold 4f electrons in the core."], "caution": "The crystal's structure or ground state is in some doubt; see the notes after the results.", "structure": {"cell": {"a": 4.433, "b": 16.716, "c": 11.788}, "sites": [["Cs", "4c", 0, 0.2567, 0.25], ["Sm", "4a", 0, 0, 0], ["Zn", "4c", 0, 0.5404, 0.25], ["Te", "4c", 0, 0.9417, 0.25], ["Te", "8f", 0, 0.3749, 0.5609]], "relaxed_in": "r²SCAN+rVV10", "starting_structure": "a measured one from the Crystallography Open Database"}, "values": {"sites": {"Cs": {"Vzz_1e21_V_per_m2": 2.93, "asymmetry": 0.53, "isotope": "133Cs", "quadrupole_coupling_size_MHz": 0.243, "highest_NQR_line_MHz": 0.051}, "Sm": {"Vzz_1e21_V_per_m2": null}, "Zn": {"Vzz_1e21_V_per_m2": -2.87, "asymmetry": 0.49, "Vzz_axis": "along c", "isotope": "67Zn", "quadrupole_coupling_size_MHz": 8.48, "highest_NQR_line_MHz": 2.44}, "Te1": {"Vzz_1e21_V_per_m2": 17.9, "asymmetry": 0.69}, "Te2": {"Vzz_1e21_V_per_m2": 24.6, "asymmetry": 0.05}}}, "ground_state": {"method": "r²SCAN+rVV10", "program": "our DFT code", "energy_above_hull_meV_per_atom": 0, "magnetic_order_without_4f_moments": "none"}, "notes_on_the_results": {"notes": ["In 10²¹ V/m², Vzz comes out as +4.46 (asymmetry 0.33) at Sm. That isn't given as a value, since the 4f electrons are frozen as a round shell, which leaves out their own gradient.", "The remaining notes are on the crystal's structure and ground state.", "The ground state's band edges weren't searched for again with spin–orbit coupling, so its gap with that may be too wide."]}, "run_times": {"this_property": ["Our DFT code, r²SCAN+rVV10 single point with electric field gradients (12 atoms, 120 k-points): 37 s on 4 vCPUs (AMD EPYC)."]}}